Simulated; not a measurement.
{"formula": "V5MnRu4", "space_group": "P4/mmm", "property": "optical response and colour of a metal", "method": {"name": "r²SCAN", "program": "dft", "known_error": "In our tests on 21 metals, its reflectance near 633 nm missed the measured one by 4 percentage points in the median, but by 19 to 28 in copper, TiN and AuAl₂, and in an earlier test by 38 in VN."}, "notes": ["The spectrum is that of independent particles, without local fields or spin–orbit coupling. The free electrons' damping isn't calculated, but taken as 0.1 eV. The transitions between bands are smeared by 0.1 eV, and their lifetimes, which would smooth peaks and dips, are left out.", "A reflectance is a flat surface's at normal incidence, and the colour is that of its mirror reflection in daylight. They and ε are means over polarisations. The film is free-standing and has that mean ε, and the sunlight is AM1.5G. The sphere is far smaller than the wavelength, and a value for a range is a mean over photon energy. The dip is the lowest clear local minimum from 390 to 750 nm, and its place is only rough.", "These are the figures of the magnetic order that is given, and can change much with that order. The plasma energy and colour can be far off if the moments are false.", "The lowest plasmon is taken as the first energy at which ε₁ rises through zero with an ε₂ under 2, or under 5 if that zero is sharp. The strongest peak of energy loss can lie far higher. Over 8 eV ε₁ often grazes zero, so the plasmon can be many eV wide, and another zero could have counted. Its energy hasn't been tested against measurement.", "The remaining notes are on the crystal's structure and ground state.", "r²SCAN can give a metal moments that are too large, or that the real one lacks, and can choose the wrong order."], "structure": {"cell": {"a": 2.99, "c": 14.945}, "sites": [["V", "1a", 0, 0, 0], ["V", "2g", 0, 0, 0.2017], ["V", "2g", 0, 0, 0.4036], ["Mn", "1d", 0.5, 0.5, 0.5], ["Ru", "2h", 0.5, 0.5, 0.0998], ["Ru", "2h", 0.5, 0.5, 0.3003]], "relaxed_in": "r²SCAN", "starting_structure": "a calculated one from the Alexandria database"}, "values": {"unscreened_plasma_energy_of_free_electrons_eV": 4.73, "least_unscreened_plasma_energy_over_polarisations_eV": 3.55, "polarisation_of_plasmon_and_onset": "across c", "lowest_plasmon_eV": 10.83, "interband_onset_eV": null, "reflectance_percent": {"450 nm": 60, "550 nm": 57, "633 nm": 58, "650 nm": 58}, "permittivity_at_633_nm": {"ε1": 7.4, "ε2": 32}, "dip_in_reflectance": {"wavelength_nm": 520, "reflectance_percent": 57}, "interband_ε2": {"0.5 eV": 90, "0.75 eV": 40, "1 eV": 33, "1.25 eV": 31, "1.5 eV": 30, "2 eV": 31, "3 eV": 31, "5 eV": 12}, "colour_CIELAB": {"L*": 80, "a*": 2, "b*": -2, "C*": 3}, "sunlight_absorbed_by_an_opaque_piece_percent": 37, "daylight_through_a_10_nm_film_percent": 14, "width_of_hyperbolic_range_eV": 0.0, "absorption_of_a_small_sphere_in_water_um2_per_um3": {"400 to 700 nm": 7.9, "700 to 1350 nm": 4.3}, "mean_interband_ε2_from_800_to_2500_nm": 39}, "ground_state": {"method": "r²SCAN", "program": "dft", "energy_above_hull_meV_per_atom": 55, "magnetic_order": "ferrimagnetic"}, "notes_on_the_results": {"notes": ["The free electrons' plasma energy is 4.73 eV (5.2 across c and 3.6 along c). The plasmon is given for light polarised across c, where the crystal conducts best. That polarisation's ε₁ first rises through zero at 1.32 eV, but with an ε₂ of 28 that is too damped to count as a plasmon. The lowest zero that is sharp, or has little loss, is the plasmon at 10.83 eV.", "For light polarised across c, the ε₂ of the transitions between bands is already over 1 at 0.3 eV, the lowest energy that is looked at, so no onset is given. A clear window, in which it stays under 1 just above the plasmon, is looked for only where the plasmon lies under 5 eV.", "The absorption of a small sphere of it in water has no strong, clear peak between 0.5 and 5 eV, but rises to 36 μm² per μm³ by 5 eV. The sphere's plasmon needs ε₁ near −3.5 and a small ε₂.", "From 1.16 eV to 1.31 eV, ε₁ is negative for one polarisation and positive for another, and that is the widest of several such stretches. But to count as hyperbolic it has to be larger in size than ε₂ in both, and no such range is 0.05 eV wide. Within that stretch it comes nearest at 1.28 eV, where ε is −1.9 + 29i across c and 1.9 + 38i along c."]}, "run_times": {"this_property": ["r²SCAN single point with independent-particle optics (10 atoms, 676 k-points, 338-point k-mesh for the optics, 170 bands, k·p interpolation between the k-points, spin-polarised): 4.5 min on 4 vCPUs (AMD EPYC)."]}}